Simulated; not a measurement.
{"material": "amorphous SiO₂/largely crystalline HfO₂ with an oxide layer of 75% Sn and 25% Ti", "family": "dipole layers between amorphous silica and largely crystalline hafnia", "design": {"dopant": "Ti", "codopant": "Sn", "share": 75}, "added_cations_1e14_per_cm2": {"Sn": 5.44, "Ti": 1.81}, "method": "Learned potentials made this structure. NEP89 quenched the two films, and PET-MAD relaxed them, and then, with every mass set to 25 u, melted the middle of the stack at 5000 K, held it at 3200 K for 4.5 ps, cooled it to 1400 K in 9 ps and then to 100 K, and relaxed it. r²SCAN at 500 eV (PAW, Γ point, dipole correction) then relaxed it for up to 12 steps, towards 0.12 eV/Å. Atoms tagged 0 stayed where the potentials put them, and those tagged 2 moved as one body. The undoped stacks' and crystalline oxides' values were calculated beforehand in the DFT code, with the same PAW files. A threshold shift is the vacuum step of a blank, which is the same stack with a layer of HfO₂, less this stack's.", "check_against_measurements": "This method missed its check: for six elements, differences between mean shifts were 0.32 V off, where 0.25 was allowed and predicting no change gives 0.44. That supports a large change's direction, and not its size. The other quantities are unchecked. No measured shift was compared for Sn. Measured with Ti alone, in other stacks: about +0.25 V for 1 nm of its oxide (Maeng et al., Applied Physics Letters 96, 082905, 2010).", "limits": "There is no silicon channel, gate metal or fixed charge, and the layer was put at the interface by hand. The potentials have no explicit long-range electrostatics. PET-MAD's energies favour large dipoles more than r²SCAN's do, so it probably exaggerates differences between layers. The slab's free faces can set its gap. The melt's height is fixed by an assumed volume for each oxide, which the added thickness mostly repeats.", "note": "This is one small glass. Its step scatters from glass to glass by 0.6 to 1.2 V, depending on the layer, so only the mean of many is a prediction. A state's shares are as the DFT code divides it among the atoms, and another division would give other shares.", "zero_of_the_shifts": "The blank only adds HfO₂ to HfO₂, which should shift nothing, yet its vacuum step lies 0.26 ± 0.05 V from that of the stack with no layer, for an unknown cause. So the zero of these shifts is unsure by about that much, and those from the blank were mostly more negative than the measured ones. This layer's mean shift is negative from the blank and positive from the stack with no layer, so the calculation doesn't show which way it moves a threshold.", "threshold_shift_of_all_cells_V": {"mean": -0.177, "standard_error": 0.064, "cells": 120, "mean_from_the_stack_with_no_layer": 0.059}, "r2SCAN": {"vacuum_step_hafnia_less_silica_eV": -1.614, "slab_gap_eV": 2.917, "highest_filled_state_shares": {"O": 0.95, "Si": 0.0, "Hf": 0.03, "Ti": 0.01, "Sn": 0.02}, "lowest_empty_state_shares": {"O": 0.57, "Si": 0.04, "Hf": 0.01, "Ti": 0.01, "Sn": 0.37}, "threshold_shift_V": -0.244, "largest_force_left_eV_per_angstrom": 0.084, "dopants": {"Sn": {"effective_coordination_number": 5.04, "oxygen_bond_angstrom": 2.025, "share_of_its_oxygens_on_Si": 0.36, "share_of_its_oxygens_on_Hf": 0.61}, "Ti": {"effective_coordination_number": 4.12, "oxygen_bond_angstrom": 1.86, "share_of_its_oxygens_on_Si": 0.3, "share_of_its_oxygens_on_Hf": 0.7}}, "Si_O_Si_bridges": 41, "oxygens_on_one_Si": 14, "O_O_bonds": 0}, "structure_from_the_learned_potentials": {"cell_angstrom": [10.5, 10.5, 29.0], "elements": "O O Si O Si O O O O O Si Si O O O O O O O Si O O Si O O O O O Si O O O O Si O Si O Si O O Si O O O Si O O O Si O Si Si Si Si Si O O O O O O O O O Si Si Si Si O Si O Si Hf O O O Hf Hf O O O O O O Hf Hf O O O O O O O O O O O O O O O Hf Hf O O Hf Hf O O Hf Hf O O O Hf O O Hf Hf Hf O Hf O O O O O Hf O O Hf Hf O Hf O O O O Hf Hf O O Hf Hf O O Ti Sn O O Sn Sn O O O O Sn O O Sn Sn O O O O O Ti O", "tags": "000100110111100000111011001101010000010101100100101111111100111110000000112212212121222121111221222222112111122221221122112121122211211112121112111111111111111111111111", "positions_angstrom": [[3.497, 2.172, 6.132], [4.709, 10.22, 8.459], [0.591, 2.062, 8.494], [7.145, 4.947, 10.719], [2.102, 1.363, 6.142], [1.678, 7.81, 5.034], [0.787, 2.144, 10.092], [2.918, 3.729, 15.011], [9.574, 1.588, 8.15], [7.516, 2.514, 9.616], [6.578, 5.907, 9.583], [9.883, 5.138, 11.77], [6.532, 9.31, 12.246], [1.025, 2.388, 5.477], [9.637, 4.157, 6.225], [4.038, 8.484, 5.686], [7.383, 0.137, 8.101], [5.687, 0.768, 6.292], [4.618, 8.678, 10.494], [4.13, 0.198, 14.042], [9.864, 6.151, 10.448], [10.448, 8.305, 8.767], [4.574, 1.012, 9.408], [9.158, 3.648, 11.442], [1.365, 6.654, 7.415], [8.922, 6.267, 7.846], [7.623, 7.222, 9.586], [2.396, 7.646, 9.666], [2.509, 8.99, 5.792], [0.452, 1.507, 13.677], [2.26, 10.498, 5.267], [3.09, 1.066, 9.943], [4.19, 7.248, 8.063], [8.236, 1.189, 8.969], [9.948, 6.637, 5.499], [6.011, 10.142, 7.433], [7.526, 5.428, 5.805], [4.034, 7.463, 9.647], [5.747, 3.474, 6.207], [8.765, 0.42, 10.368], [4.978, 2.168, 6.746], [9.114, 9.753, 13.309], [0.929, 4.761, 12.137], [4.911, 2.234, 8.39], [9.001, 5.64, 6.354], [7.365, 1.397, 14.022], [5.216, 6.1, 6.167], [1.629, 1.094, 7.691], [1.958, 1.419, 10.988], [0.963, 3.523, 7.854], [5.187, 9.759, 11.518], [9.267, 7.057, 9.211], [7.603, 3.442, 10.963], [4.407, 3.401, 15.663], [6.189, 2.392, 13.592], [5.061, 6.257, 10.093], [4.006, 9.95, 12.614], [5.832, 3.603, 14.715], [6.573, 4.87, 8.26], [2.074, 9.091, 7.345], [7.474, 8.551, 15.36], [5.49, 0.668, 10.703], [1.228, 0.055, 11.49], [6.611, 2.96, 12.153], [1.152, 0.745, 15.02], [6.244, 4.941, 6.653], [4.938, 7.596, 6.695], [1.471, 7.997, 8.34], [6.199, 8.6, 6.967], [1.042, 6.544, 5.816], [1.518, 5.007, 5.532], [0.704, 3.779, 6.252], [9.786, 9.231, 19.86], [9.944, 0.184, 18.298], [6.346, 6.56, 22.151], [9.846, 4.037, 21.961], [6.392, 3.693, 19.834], [8.096, 5.444, 22.443], [8.092, 9.324, 23.896], [8.018, 10.428, 20.189], [6.346, 4.035, 21.959], [9.191, 5.749, 13.095], [2.846, 6.559, 22.152], [8.134, 7.888, 20.25], [4.596, 5.445, 22.443], [1.094, 0.197, 22.428], [8.099, 6.885, 23.963], [4.62, 10.395, 20.288], [9.845, 1.316, 22.143], [1.191, 5.236, 20.298], [4.56, 5.167, 20.1], [0.28, 10.106, 15.651], [8.037, 5.782, 16.011], [4.593, 9.324, 23.9], [4.596, 6.884, 23.966], [1.089, 2.655, 20.23], [6.343, 9.288, 21.947], [4.594, 4.071, 23.912], [9.846, 6.562, 22.141], [4.594, 1.629, 23.957], [9.846, 9.29, 21.945], [6.347, 8.034, 23.533], [4.344, 6.301, 18.244], [4.776, 7.835, 19.635], [2.846, 9.285, 21.946], [8.13, 6.563, 18.803], [9.927, 3.877, 19.903], [6.378, 2.138, 18.417], [5.007, 7.428, 16.688], [1.095, 5.445, 22.441], [9.846, 8.032, 23.528], [1.096, 4.071, 23.913], [1.095, 1.628, 23.959], [2.627, 2.582, 18.194], [2.846, 8.034, 23.534], [2.845, 1.311, 22.141], [7.145, 8.206, 17.978], [4.462, 1.312, 18.336], [9.846, 2.778, 23.541], [6.345, 2.777, 23.539], [1.286, 1.871, 16.142], [1.401, 3.789, 16.746], [8.094, 4.07, 23.915], [2.602, 5.035, 18.156], [2.844, 4.035, 21.958], [2.737, 7.572, 18.235], [7.974, 3.175, 16.578], [4.594, 0.195, 22.427], [1.091, 6.883, 23.963], [6.345, 1.312, 22.145], [8.315, 1.673, 17.87], [2.827, 3.839, 19.879], [8.095, 1.628, 23.961], [2.911, 9.017, 19.772], [10.368, 2.891, 17.997], [5.288, 9.937, 14.935], [7.984, 5.163, 20.374], [1.094, 9.323, 23.899], [9.303, 9.098, 16.417], [8.095, 0.198, 22.428], [2.739, 10.494, 18.378], [1.061, 10.435, 20.332], [6.348, 9.213, 19.762], [2.845, 2.777, 23.537], [4.74, 1.668, 13.642], [1.01, 7.999, 19.988], [6.006, 8.873, 16.594], [9.82, 5.877, 15.006], [7.952, 0.182, 16.64], [9.779, 5.449, 18.648], [0.992, 6.571, 18.519], [1.129, 1.242, 18.705], [4.474, 1.987, 16.405], [8.295, 2.725, 19.761], [9.773, 7.953, 18.094], [0.736, 5.735, 16.619], [1.449, 3.368, 13.433], [4.822, 4.625, 16.67], [2.659, 0.257, 14.652], [7.24, 9.92, 13.961], [9.88, 0.375, 11.991], [10.029, 7.753, 15.192], [6.591, 5.183, 18.271], [2.538, 2.404, 12.118], [5.504, 10.073, 17.95], [4.53, 2.654, 19.939], [6.872, 4.513, 16.425], [0.29, 4.067, 14.907]]}, "structure_after_r2SCAN": {"cell_angstrom": [10.5, 10.5, 29.0], "elements": "O O Si O Si O O O O O Si Si O O O O O O O Si O O Si O O O O O Si O O O O Si O Si O Si O O Si O O O Si O O O Si O Si Si Si Si Si O O O O O O O O O Si Si Si Si O Si O Si Hf O O O Hf Hf O O O O O O Hf Hf O O O O O O O O O O O O O O O Hf Hf O O Hf Hf O O Hf Hf O O O Hf O O Hf Hf Hf O Hf O O O O O Hf O O Hf Hf O Hf O O O O Hf Hf O O Hf Hf O O Ti Sn O O Sn Sn O O O O Sn O O Sn Sn O O O O O Ti O", "tags": "000100110111100000111011001101010000010101100100101111111100111110000000112212212121222121111221222222112111122221221122112121122211211112121112111111111111111111111111", "positions_angstrom": [[3.497, 2.172, 6.132], [4.709, 10.22, 8.459], [0.591, 2.062, 8.494], [7.216, 4.997, 10.684], [2.102, 1.363, 6.142], [1.678, 7.81, 5.034], [0.785, 2.139, 10.087], [2.841, 3.871, 14.824], [9.574, 1.588, 8.15], [7.522, 2.533, 9.573], [6.581, 5.932, 9.565], [9.853, 5.153, 11.704], [6.505, 9.286, 12.242], [1.025, 2.388, 5.477], [9.637, 4.157, 6.225], [4.038, 8.484, 5.686], [7.383, 0.137, 8.101], [5.687, 0.768, 6.292], [4.666, 8.641, 10.442], [4.045, 0.234, 13.897], [9.858, 6.161, 10.396], [10.448, 8.305, 8.767], [4.575, 1.013, 9.404], [9.146, 3.64, 11.428], [1.365, 6.654, 7.415], [8.922, 6.267, 7.846], [7.607, 7.264, 9.552], [2.394, 7.63, 9.666], [2.509, 8.99, 5.792], [0.313, 1.541, 13.561], [2.26, 10.498, 5.267], [3.103, 1.06, 9.967], [4.19, 7.248, 8.063], [8.236, 1.189, 8.969], [9.948, 6.637, 5.499], [6.011, 10.142, 7.433], [7.526, 5.428, 5.805], [4.027, 7.426, 9.642], [5.747, 3.474, 6.207], [8.737, 0.428, 10.372], [4.978, 2.168, 6.746], [9.053, 9.812, 13.331], [0.898, 4.796, 12.077], [4.911, 2.234, 8.39], [9.001, 5.64, 6.354], [7.288, 1.476, 13.909], [5.216, 6.1, 6.167], [1.629, 1.094, 7.691], [1.935, 1.384, 10.981], [0.963, 3.523, 7.854], [5.196, 9.739, 11.459], [9.255, 7.083, 9.188], [7.598, 3.468, 10.908], [4.297, 3.496, 15.494], [6.1, 2.443, 13.466], [5.049, 6.214, 10.085], [3.961, 9.962, 12.484], [5.733, 3.669, 14.564], [6.573, 4.87, 8.26], [2.074, 9.091, 7.345], [7.362, 8.551, 15.254], [5.529, 0.652, 10.668], [1.175, 0.02, 11.445], [6.523, 3.019, 12.035], [1.082, 0.783, 14.874], [6.244, 4.941, 6.653], [4.938, 7.596, 6.695], [1.471, 7.997, 8.34], [6.199, 8.6, 6.967], [1.042, 6.544, 5.816], [1.518, 5.007, 5.532], [0.704, 3.779, 6.252], [9.614, 9.298, 19.69], [9.79, 0.258, 18.15], [6.179, 6.652, 21.973], [9.679, 4.129, 21.783], [6.243, 3.751, 19.67], [7.928, 5.536, 22.265], [7.924, 9.416, 23.718], [7.837, 10.524, 19.951], [6.178, 4.127, 21.781], [9.126, 5.801, 12.993], [2.678, 6.651, 21.974], [7.989, 7.966, 20.089], [4.428, 5.537, 22.265], [0.927, 0.289, 22.25], [7.931, 6.977, 23.785], [4.453, 10.478, 20.106], [9.677, 1.408, 21.965], [1.039, 5.329, 20.109], [4.411, 5.244, 19.926], [0.237, 10.19, 15.61], [7.954, 5.833, 15.898], [4.426, 9.416, 23.722], [4.428, 6.976, 23.788], [0.929, 2.739, 20.08], [6.175, 9.38, 21.769], [4.426, 4.163, 23.734], [9.678, 6.654, 21.963], [4.426, 1.721, 23.779], [9.678, 9.382, 21.767], [6.179, 8.126, 23.355], [4.191, 6.355, 18.069], [4.593, 7.916, 19.473], [2.678, 9.377, 21.768], [7.971, 6.622, 18.645], [9.774, 3.946, 19.733], [6.225, 2.154, 18.285], [4.824, 7.477, 16.504], [0.927, 5.537, 22.264], [9.678, 8.124, 23.35], [0.929, 4.163, 23.736], [0.927, 1.72, 23.781], [2.471, 2.615, 18.062], [2.678, 8.126, 23.356], [2.677, 1.403, 21.963], [6.924, 8.224, 17.859], [4.307, 1.372, 18.172], [9.678, 2.87, 23.363], [6.177, 2.869, 23.361], [1.293, 1.987, 15.885], [1.266, 3.84, 16.614], [7.926, 4.162, 23.737], [2.481, 5.071, 17.985], [2.676, 4.127, 21.78], [2.577, 7.611, 18.087], [7.816, 3.21, 16.458], [4.426, 0.287, 22.249], [0.923, 6.975, 23.785], [6.177, 1.404, 21.967], [8.139, 1.681, 17.732], [2.69, 3.903, 19.722], [7.927, 1.72, 23.783], [2.763, 9.076, 19.603], [10.254, 2.937, 17.818], [5.182, 9.999, 14.828], [7.824, 5.238, 20.202], [0.926, 9.415, 23.721], [9.213, 9.15, 16.231], [7.927, 0.29, 22.25], [2.574, 10.544, 18.211], [0.89, 10.518, 20.172], [6.177, 9.282, 19.592], [2.678, 2.869, 23.359], [4.663, 1.7, 13.511], [0.842, 8.088, 19.792], [5.85, 8.898, 16.442], [9.729, 5.931, 14.888], [7.815, 0.219, 16.44], [9.625, 5.509, 18.467], [0.834, 6.632, 18.36], [0.979, 1.302, 18.578], [4.337, 2.091, 16.253], [8.153, 2.805, 19.582], [9.585, 8.014, 17.919], [0.638, 5.802, 16.465], [1.372, 3.402, 13.368], [4.713, 4.711, 16.503], [2.558, 0.259, 14.465], [7.168, 10.004, 13.927], [9.843, 0.396, 11.985], [9.958, 7.809, 15.046], [6.453, 5.229, 18.109], [2.472, 2.377, 12.123], [5.338, 10.125, 17.772], [4.381, 2.73, 19.769], [6.756, 4.577, 16.269], [0.148, 4.097, 14.8]]}, "run_times": ["melt and quench of 2 cells with the learned potential PET-MAD, 64 runs (168 atoms): 2,033 to 5,583 s each on 4 vCPUs (AMD EPYC, Intel Xeon).", "r²SCAN relaxation, 127 runs (168 atoms): 109 to 1,089 s each on 16 vCPUs (AMD EPYC, Intel Xeon).", "HSE06 single point, 3 runs (168 atoms): 490 to 1,494 s each on 16 vCPUs (AMD EPYC, Intel Xeon)."]}